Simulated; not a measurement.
{"series": "Ions by the loss of OH from WFₙ(OH), in the gas", "what_changes": "the number of F ligands, n", "about": "These values are gathered from the members' own records, and the series may have further members that aren't given here. A pair of members is compared in the methods that have both. The methods disagree on it if two put it in opposite orders, each by more than any stated margin, and it's otherwise too close to tell if one is within that margin. Signs are counted likewise. A percentage is null where the mean size is within the margin. Agreement between methods doesn't show that they're right.", "quantities": [{"quantity": "the threshold at 0 K of dissociative attachment, with the electron on what is lost, in eV", "methods_and_checks": ["A threshold is the least energy that an electron has to bring for the parts at rest, with no barrier or resonance calculated, and a negative one means that the step gives out energy. Single points in PySCF, in a triple-zeta basis with diffuse functions (quadruple zeta for CCSD(T)), on ωB97X-D3(BJ) structures, with a shared spin–orbit shift and, unless the value is vertical, zero-point energy. A member may never have been made. Each ion has the lowest form that any start reached. Other isomers weren't searched for, and may lie lower. Thresholds of attachment aren't checked against measurements."], "members": [{"member": "e⁻ + W(OH) → W + OH⁻", "note": "The methods disagree on the spin of W(OH): the sextet is lower in PBE0-D3(BJ) and r²SCAN-D4, by up to 0.45 eV. The relaxed W(OH) is taken as the quartet in every method. The spin–orbit shift, which is only rough for a transition metal's ions, is 0.36 eV for this value. Its own record has more doubts.", "ωB97M-V": 2.95, "PBE0-D3(BJ)": 2.5, "r²SCAN-D4": 2.41, "B2GP-PLYP-D3(BJ)": 2.9, "CCSD(T)": 2.7}, {"member": "e⁻ + WF(OH) → WF + OH⁻", "note": "The methods disagree on the spin of WF(OH): the singlet is lower in r²SCAN-D4, by up to 0.12 eV. The relaxed WF(OH) is taken as the triplet in every method.", "ωB97M-V": 3.89, "PBE0-D3(BJ)": 3.48, "r²SCAN-D4": 3.34, "B2GP-PLYP-D3(BJ)": 3.85, "CCSD(T)": 3.64}, {"member": "e⁻ + WF2(OH) → WF2 + OH⁻", "note": "The methods disagree on the spin of WF2: the singlet is lower in r²SCAN-D4, by up to 0.13 eV. The relaxed WF2 is taken as the triplet in every method. The methods disagree on the spin of WF2: the quintet is lower in r²SCAN-D4, by up to 0.09 eV. The relaxed WF2 is taken as the triplet in every method. Its own record has more doubts.", "ωB97M-V": 2.46, "PBE0-D3(BJ)": 2.94, "r²SCAN-D4": 3.13, "B2GP-PLYP-D3(BJ)": 2.58, "CCSD(T)": 2.51}, {"member": "e⁻ + WF3(OH) → WF3 + OH⁻", "note": "The doublet of WF3 lies too close to its quartet to be sure of its spin.", "ωB97M-V": 2.92, "PBE0-D3(BJ)": 2.79, "r²SCAN-D4": 2.99, "B2GP-PLYP-D3(BJ)": 2.92, "CCSD(T)": 2.82}, {"member": "e⁻ + WF4(OH) → WF4 + OH⁻", "ωB97M-V": 2.19, "PBE0-D3(BJ)": 2.46, "r²SCAN-D4": 2.51, "B2GP-PLYP-D3(BJ)": 2.27, "CCSD(T)": 2.12}, {"member": "e⁻ + WF5(OH) → WF5 + OH⁻", "ωB97M-V": 2.29, "PBE0-D3(BJ)": 2.48, "r²SCAN-D4": 2.78, "B2GP-PLYP-D3(BJ)": 2.45, "CCSD(T)": 2.34}], "agreement": {"margin": 0.05, "all methods": {"on_each_member's_sign": {"agree": 6, "disagree": 0}, "on_each_pair's_order": {"agree": 9, "disagree": 4, "too_close_to_tell": 2}}, "PBE0-D3(BJ) against ωB97M-V": {"on_each_member's_sign": {"agree": 6, "disagree": 0}, "on_each_pair's_order": {"agree": 9, "disagree": 2, "too_close_to_tell": 4}, "mean_difference": -0.00833, "mean_absolute_difference_as_percent_of_the_mean_size": 11.6, "mean_absolute_difference_in_changes_between_members_as_percent_of_their_mean_size": 64.1}, "r²SCAN-D4 against ωB97M-V": {"on_each_member's_sign": {"agree": 6, "disagree": 0}, "on_each_pair's_order": {"agree": 10, "disagree": 4, "too_close_to_tell": 1}, "mean_difference": 0.0767, "mean_absolute_difference_as_percent_of_the_mean_size": 15.8, "mean_absolute_difference_in_changes_between_members_as_percent_of_their_mean_size": 86.3}, "B2GP-PLYP-D3(BJ) against ωB97M-V": {"on_each_member's_sign": {"agree": 6, "disagree": 0}, "on_each_pair's_order": {"agree": 14, "disagree": 0, "too_close_to_tell": 1}, "mean_difference": 0.045, "mean_absolute_difference_as_percent_of_the_mean_size": 2.7, "mean_absolute_difference_in_changes_between_members_as_percent_of_their_mean_size": 14.7}, "CCSD(T) against ωB97M-V": {"on_each_member's_sign": {"agree": 6, "disagree": 0}, "on_each_pair's_order": {"agree": 14, "disagree": 0, "too_close_to_tell": 1}, "mean_difference": -0.095, "mean_absolute_difference_as_percent_of_the_mean_size": 4.6, "mean_absolute_difference_in_changes_between_members_as_percent_of_their_mean_size": 22.2}}}, {"quantity": "the threshold at 0 K of dissociative ionisation, in eV", "methods_and_checks": ["A threshold is the least energy that an electron has to bring for the parts at rest, with no barrier or resonance calculated, and a negative one means that the step gives out energy. Single points in PySCF, in a triple-zeta basis with diffuse functions (quadruple zeta for CCSD(T)), on ωB97X-D3(BJ) structures, with a shared spin–orbit shift and, unless the value is vertical, zero-point energy. A member may never have been made. Each ion has the lowest form that any start reached. Other isomers weren't searched for, and may lie lower. The check that follows covers only the members that are marked as within it. On 16 measured thresholds of dissociative ionisation (of halomethanes, three hydrides and three carbonyls), ωB97M-V is off by a mean of 0.25 eV (2.1%), which passes the limit of 3% that was set beforehand, as do its trends."], "members": [{"member": "e⁻ + W(OH) → W⁺ + OH + 2 e⁻", "note": "The methods disagree on the spin of W(OH): the sextet is lower in PBE0-D3(BJ) and r²SCAN-D4, by up to 0.45 eV. The relaxed W(OH) is taken as the quartet in every method.", "ωB97M-V": 12.23, "PBE0-D3(BJ)": 11.89, "r²SCAN-D4": 11.94, "B2GP-PLYP-D3(BJ)": 12.16, "CCSD(T)": 12.12}, {"member": "e⁻ + WF(OH) → WF⁺ + OH + 2 e⁻", "note": "The methods disagree on the spin of WF(OH): the singlet is lower in r²SCAN-D4, by up to 0.12 eV. The relaxed WF(OH) is taken as the triplet in every method.", "ωB97M-V": 13.57, "PBE0-D3(BJ)": 13.14, "r²SCAN-D4": 13.05, "B2GP-PLYP-D3(BJ)": 13.52, "CCSD(T)": 13.42}, {"member": "e⁻ + WF2(OH) → WF2⁺ + OH + 2 e⁻", "note": "The doublet of WF2(OH) lies too close to its quartet to be sure of its spin.", "ωB97M-V": 12.92, "PBE0-D3(BJ)": 12.87, "r²SCAN-D4": 12.86, "B2GP-PLYP-D3(BJ)": 12.89, "CCSD(T)": 12.84}, {"member": "e⁻ + WF3(OH) → WF3⁺ + OH + 2 e⁻", "note": "The methods disagree on the spin of WF3⁺: the triplet is lower in PBE0-D3(BJ) and B2GP-PLYP-D3(BJ), by up to 0.09 eV. The relaxed WF3⁺ is taken as the singlet in every method. In ωB97M-V, WF3⁺ is a mixture of spins (⟨S²⟩ is 0.47, against 0.00 for a pure singlet), and no energy is corrected for that.", "ωB97M-V": 13.0, "PBE0-D3(BJ)": 12.88, "r²SCAN-D4": 12.88, "B2GP-PLYP-D3(BJ)": 13.08, "CCSD(T)": 13.11}, {"member": "e⁻ + WF4(OH) → WF4⁺ + OH + 2 e⁻", "ωB97M-V": 12.96, "PBE0-D3(BJ)": 12.84, "r²SCAN-D4": 12.82, "B2GP-PLYP-D3(BJ)": 12.97, "CCSD(T)": 13.0}, {"member": "e⁻ + WF5(OH) → WF5⁺ + OH + 2 e⁻", "ωB97M-V": 13.17, "PBE0-D3(BJ)": 13.06, "r²SCAN-D4": 13.09, "B2GP-PLYP-D3(BJ)": 13.18, "CCSD(T)": 13.23}], "agreement": {"margin": 0.05, "all methods": {"on_each_member's_sign": {"agree": 6, "disagree": 0}, "on_each_pair's_order": {"agree": 11, "disagree": 0, "too_close_to_tell": 4}}, "PBE0-D3(BJ) against ωB97M-V": {"on_each_member's_sign": {"agree": 6, "disagree": 0}, "on_each_pair's_order": {"agree": 12, "disagree": 0, "too_close_to_tell": 3}, "mean_difference": -0.195, "mean_absolute_difference_as_percent_of_the_mean_size": 1.5, "mean_absolute_difference_in_changes_between_members_as_percent_of_their_mean_size": 34.6}, "r²SCAN-D4 against ωB97M-V": {"on_each_member's_sign": {"agree": 6, "disagree": 0}, "on_each_pair's_order": {"agree": 11, "disagree": 0, "too_close_to_tell": 4}, "mean_difference": -0.202, "mean_absolute_difference_as_percent_of_the_mean_size": 1.6, "mean_absolute_difference_in_changes_between_members_as_percent_of_their_mean_size": 39.4}, "B2GP-PLYP-D3(BJ) against ωB97M-V": {"on_each_member's_sign": {"agree": 6, "disagree": 0}, "on_each_pair's_order": {"agree": 13, "disagree": 0, "too_close_to_tell": 2}, "mean_difference": -0.00833, "mean_absolute_difference_as_percent_of_the_mean_size": 0.3, "mean_absolute_difference_in_changes_between_members_as_percent_of_their_mean_size": 13.0}, "CCSD(T) against ωB97M-V": {"on_each_member's_sign": {"agree": 6, "disagree": 0}, "on_each_pair's_order": {"agree": 13, "disagree": 0, "too_close_to_tell": 2}, "mean_difference": -0.0217, "mean_absolute_difference_as_percent_of_the_mean_size": 0.7, "mean_absolute_difference_in_changes_between_members_as_percent_of_their_mean_size": 25.8}}}, {"quantity": "the threshold at 0 K of dissociative attachment, with the electron on what remains, in eV", "methods_and_checks": ["A threshold is the least energy that an electron has to bring for the parts at rest, with no barrier or resonance calculated, and a negative one means that the step gives out energy. Single points in PySCF, in a triple-zeta basis with diffuse functions (quadruple zeta for CCSD(T)), on ωB97X-D3(BJ) structures, with a shared spin–orbit shift and, unless the value is vertical, zero-point energy. A member may never have been made. Each ion has the lowest form that any start reached. Other isomers weren't searched for, and may lie lower. Thresholds of attachment aren't checked against measurements."], "members": [{"member": "e⁻ + W(OH) → W⁻ + OH", "note": "The methods disagree on the spin of W(OH): the sextet is lower in PBE0-D3(BJ) and r²SCAN-D4, by up to 0.45 eV. The relaxed W(OH) is taken as the quartet in every method. The spin–orbit shift, which is only rough for a transition metal's ions, is 0.34 eV for this value.", "ωB97M-V": 3.59, "PBE0-D3(BJ)": 3.32, "r²SCAN-D4": 3.33, "B2GP-PLYP-D3(BJ)": 3.63, "CCSD(T)": 3.38}, {"member": "e⁻ + WF(OH) → WF⁻ + OH", "note": "The methods disagree on the spin of WF(OH): the singlet is lower in r²SCAN-D4, by up to 0.12 eV. The relaxed WF(OH) is taken as the triplet in every method.", "ωB97M-V": 4.24, "PBE0-D3(BJ)": 4.01, "r²SCAN-D4": 3.98, "B2GP-PLYP-D3(BJ)": 4.35, "CCSD(T)": 4.08}, {"member": "e⁻ + WF2(OH) → WF2⁻ + OH", "note": "The methods disagree on the spin of WF2⁻: the doublet is lower in r²SCAN-D4, by up to 0.04 eV. The relaxed WF2⁻ is taken as the quartet in every method. The doublet of WF2(OH) lies too close to its quartet to be sure of its spin.", "ωB97M-V": 3.22, "PBE0-D3(BJ)": 3.45, "r²SCAN-D4": 3.66, "B2GP-PLYP-D3(BJ)": 3.36, "CCSD(T)": 3.22}, {"member": "e⁻ + WF3(OH) → WF3⁻ + OH", "ωB97M-V": 3.37, "PBE0-D3(BJ)": 3.27, "r²SCAN-D4": 3.49, "B2GP-PLYP-D3(BJ)": 3.4, "CCSD(T)": 3.29}, {"member": "e⁻ + WF4(OH) → WF4⁻ + OH", "ωB97M-V": 1.86, "PBE0-D3(BJ)": 2.05, "r²SCAN-D4": 2.21, "B2GP-PLYP-D3(BJ)": 2.01, "CCSD(T)": 1.85}, {"member": "e⁻ + WF5(OH) → WF5⁻ + OH", "ωB97M-V": 1.65, "PBE0-D3(BJ)": 1.81, "r²SCAN-D4": 2.27, "B2GP-PLYP-D3(BJ)": 1.92, "CCSD(T)": 1.73}], "agreement": {"margin": 0.05, "all methods": {"on_each_member's_sign": {"agree": 6, "disagree": 0}, "on_each_pair's_order": {"agree": 11, "disagree": 4}}, "PBE0-D3(BJ) against ωB97M-V": {"on_each_member's_sign": {"agree": 6, "disagree": 0}, "on_each_pair's_order": {"agree": 12, "disagree": 2, "too_close_to_tell": 1}, "mean_difference": -0.00333, "mean_absolute_difference_as_percent_of_the_mean_size": 6.6, "mean_absolute_difference_in_changes_between_members_as_percent_of_their_mean_size": 22.0}, "r²SCAN-D4 against ωB97M-V": {"on_each_member's_sign": {"agree": 6, "disagree": 0}, "on_each_pair's_order": {"agree": 11, "disagree": 4}, "mean_difference": 0.168, "mean_absolute_difference_as_percent_of_the_mean_size": 11.4, "mean_absolute_difference_in_changes_between_members_as_percent_of_their_mean_size": 36.8}, "B2GP-PLYP-D3(BJ) against ωB97M-V": {"on_each_member's_sign": {"agree": 6, "disagree": 0}, "on_each_pair's_order": {"agree": 14, "disagree": 0, "too_close_to_tell": 1}, "mean_difference": 0.123, "mean_absolute_difference_as_percent_of_the_mean_size": 4.1, "mean_absolute_difference_in_changes_between_members_as_percent_of_their_mean_size": 8.5}, "CCSD(T) against ωB97M-V": {"on_each_member's_sign": {"agree": 6, "disagree": 0}, "on_each_pair's_order": {"agree": 15, "disagree": 0}, "mean_difference": -0.0633, "mean_absolute_difference_as_percent_of_the_mean_size": 3.0, "mean_absolute_difference_in_changes_between_members_as_percent_of_their_mean_size": 10.9}}}]}